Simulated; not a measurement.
{"formula": "SrSnSiO5", "space_group": "C2/c", "property": "surface energy and band edges", "of": {"face": "(1 0 -2)", "termination": "2 O, with SrSnSiO at 0.50 Å beneath it as cut"}, "method": {"name": "r²SCAN on a slab, with HSE06 for the band edges that are marked so", "program": "dft", "known_error": "In our tests on ten faces, ionisation energies were on average 0.4 eV off in HSE06 and 0.8 in r²SCAN, and up to 1.1 and 1.7 too low (MgO), and seven faces' affinities 0.3 and 0.4 eV off on average, and up to 0.9 and 1.2; the surface energy is untested."}, "notes": ["The band edges are the crystal's own, and leave out the face's states in the gap.", "The cut breaks 3.5 Si–O (1.65 Å), 3.5 Sn–O (1.95 Å) and 3.5 Sr–O (2.76 Å) bonds per nm², besides 6.9 Sr–O (3.26 Å) contacts, for the two new faces together.", "The slab is bare and stoichiometric. A learned potential (PET-OMat) chose its cut and starting positions, from which r²SCAN relaxed it, with its middle held. A reconstruction may have been missed.", "The values leave out spin–orbit coupling.", "The remaining notes are on the crystal's structure and ground state.", "The gap in r²SCAN is typically 20 to 30% too narrow, by our tests."], "caution": "Some of these results are doubtful; see the notes after them.", "values": {"surface_energy_J_per_m2": 1.67, "ionisation_energy_eV": 6.89, "electron_affinity_eV": 2.89, "ionisation_energy_hse06_eV": 7.69, "electron_affinity_hse06_eV": 2.62, "gap_at_face_eV": 2.34, "filled_surface_states_above_valence_top_eV": 0.96, "empty_surface_states_below_conduction_bottom_eV": 0.7, "tensile_surface_stress_averaged_over_directions_N_per_m": -0.1, "outer_atoms_move_out_from_slab_middle_A": {"O": 0.14}}, "structure": {"cell": {"a": 6.823, "b": 9.149, "c": 7.228, "beta": 113.55}, "sites": [["Sr", "4e", 0, 0.3383, 0.25], ["Sn", "4a", 0, 0, 0], ["Si", "4e", 0, 0.686, 0.25], ["O", "4e", 0, 0.079, 0.25], ["O", "8f", 0.1, 0.2109, 0.6223], ["O", "8f", 0.1796, 0.4239, 0.9085]], "relaxed_in": "r²SCAN", "starting_structure": "a calculated one from the Alexandria database", "slab": {"atoms": 144, "thickness_A": 16.1, "surface_cell": {"a": 9.15, "b": 12.63, "gamma": 90.0}}}, "ground_state": {"method": "r²SCAN", "program": "dft", "energy_above_hull_meV_per_atom": 7, "magnetic_order": "none"}, "notes_on_the_results": {"notes": ["Relaxing forms new Si–O bonds of 1.82 Å in place of severed ones.", "It moves Sr atoms by up to 1.4 Å, so the values are of a face that has rearranged, and may no longer end as it was cut.", "The face's states suggest that broken Si–O bonds are left dangling, and a face that rebonds can have a far lower energy and other band edges."]}, "run_times": {"this_property": ["The learned potential PET-OMat, first guess at the structure, which DFT may not use (16 atoms): 11 s on 4 vCPUs (AMD EPYC).", "The learned potential PET-OMat, screening and relaxations of candidate slabs, 3 runs (at most 128 atoms): from 2.5 min (1 face) to 14 min (15 faces) on 16 vCPUs (AMD EPYC), summing to 20 min.", "r²SCAN relaxation in a fixed cell, 6 runs (cell with vacuum): from 23 s (64 atoms, 6 k-points, 5 steps) to 1.7 min (144 atoms, 4 k-points, 9 steps) on 16 vCPUs (AMD EPYC), summing to 5.2 min.", "r²SCAN single point, 9 runs (cell with vacuum): from 11 s (64 atoms, 4 k-points) to 58 s (144 atoms, 6 k-points) on 16 vCPUs (AMD EPYC), summing to 3.9 min.", "r²SCAN single point, 3 runs (16 atoms): from 10 s (72 k-points) to 19 s (84 k-points) on 4 vCPUs (AMD EPYC), summing to 42 s.", "r²SCAN single point with band energies, 3 runs (cell with vacuum): from 57 s (96 atoms, 9 k-points, bands at 14 k-points) to 1.8 min (144 atoms, 6 k-points, bands at 12 k-points) on 16 vCPUs (AMD EPYC), summing to 3.8 min.", "r²SCAN single point with band energies, 2 runs (16 atoms, bands at 1 k-point): 6 s (30 k-points) and 6 s (45 k-points) on 4 vCPUs (AMD EPYC).", "HSE06 single point with band energies (16 atoms, 30 k-points, bands at 2 k-points): 13 s on 16 vCPUs (AMD EPYC).", "HSE06 single point, 3 runs (cell with vacuum): from 79 s (96 atoms, 2 k-points) to 1.7 min (64 atoms, 4 k-points) on 16 vCPUs (AMD EPYC), summing to 4.5 min.", "Together these used 10 vCPU-hours.", "These runs were for 3 cuts of its faces together."]}}